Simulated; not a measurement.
{"film": "amorphous In–Ga–Zn oxide (In:Ga:Zn = 4:1:1)", "defect": "one H in an oxygen vacancy", "method": "Plane-wave PAW DFT in VASP 6.6.1, with the potentials In_d, Ga_d_GW, Zn, O and H, at 450 eV, in a periodic amorphous cell of about 72 metal atoms, made self-consistent at the one k-point (¼, ¼, ¼). Each run begins with a rough one in PBEsol, which in a charged cell gives a BRMIX warning, as it starts from neutral atoms. Every run is a single point at a structure that r²SCAN relaxed in our DFT code, in a cell that a learned potential had quenched. A defect's structure is a minimum from a search about one site. It needn't be the lowest there, nor its charge the stable one. The cell has one defect for about 100 O, and a uniform background cancels any charge. Its O are matched to the perfect film's by the least movement, which also names any vacant site, and a distance from the defect is from the nearest of that site and its H. r²SCAN and LAK are meta-GGAs, and HSE06 is a screened hybrid. A hyperfine coupling, as ESR or ENDOR sees it, is between the cell's one unpaired electron and a nucleus, with the atoms at rest, scalar relativity and no spin–orbit coupling. It has an isotropic (Fermi contact) part and a dipolar one, and its principal values include both. The core's polarisation is included for O, and left out for the metals. The nuclear g-factors are 5.586 for ¹H, −0.758 for ¹⁷O, 1.231 for ¹¹⁵In, 1.344 for ⁶⁹Ga and 0.350 for ⁶⁷Zn, from PySCF's table. An atom's spin is that within its own sphere, so the atoms' spins add up to less than one, and H's small sphere holds only about 37% of a neutral H atom's. The spread is the share of the atoms over which the spin lies, by the participation ratio of their spins' sizes. The pattern's standard deviation is that in field of all the ESR lines together, resolved splittings included, from the couplings of all the cell's In, Ga and H, taken as those isotopes, over all directions, at a g of 2 and in a much greater field. It isn't one line's width, and where one nucleus gives most of it, ESR may see separate lines. In, Ga and Zn count as bonded to O within 2.65, 2.35 and 2.5 Å, and to H within 2.45, 2.2 and 2.25, and H to O within 1.3.", "film's_making": "The film is modelled by 7 cubic, periodic and stoichiometric cells of 174 atoms, with no surface and no hydrogen of their own. A learned potential cooled each from a melt, at 10 K/ps from 1,900 to 700 K, at no pressure. 1 more of this film's cells was dropped for beginning to crystallise. r²SCAN relaxed the cells to zero pressure, though a cube keeps a shear stress of about 1 GPa, and aged them: it put a vacancy (neutral, and +2) or a proton at each O, or a hydride beside each metal atom, relaxed, undid that and relaxed again, and kept any form that was over 0.04 eV lower with no O–O or metal–metal bond. A wider search can still find lower ones. A sputtered or ALD film isn't made so, and its structure may differ.", "known_errors": "Such a form is almost never the stable one, and many sites have none. Of about 2,100, 99% lay over the mean of the two neighbouring charges in HSE06, and a neutral H atom by 1.7 to 3.2 eV. In eight small radicals in r²SCAN, each element's largest principal values were on average within 3% of those of PySCF with all electrons. In another, whose spin lies in a p orbital of O, r²SCAN's isotropic part there was 50% too large, and HSE06's 4%. At a Zn with spin in its d shell, the core's term that is left out can exceed the isotropic coupling. In six defects' cells in r²SCAN, four k-points moved the largest isotropic coupling by at most 3%, though in three the gap closed, so a larger cell, which wasn't tried, might not hold the electron so. LAK's and HSE06's values are at r²SCAN's structure, and would differ at their own. No second code has repeated a film.", "lab_check": "Against the largest principal values at ten nuclei, of interstitial Zn in ZnSe, H in CaF₂, muonium in MgO and the radicals ZnH, GaO and InO, HSE06's median miss was 5%, with eight within 30%, which passes our bars of 15% and three quarters. r²SCAN's was 5%, and LAK's 6%. But the only Ga and In among them, in GaO and InO, were 46 and 68% too small in HSE06, 30 and 44% in r²SCAN, and 10 and 12% in LAK. We found no measured coupling of a vacancy, or in a film.", "series": "Hyperfine couplings: single H atoms in oxygen vacancies in amorphous In–Ga–Zn oxide (In:Ga:Zn = 4:1:1)", "cell": {"name": "cell 7, site 164", "atoms_with_no_defect": "In48 Ga12 Zn12 O102", "side_Å": 13.24, "film's_density_g/cm³": 6.37}, "charge": "0", "hydrogen_is": "H on metal", "metals_about_the_vacant_site_in_the_perfect_film": "In2GaZn", "atoms_within_4_Å_of_the_defect_or_described_below,_by_their_numbers_in_this_cell,_xyz_in_Å": "the vacant site: 0.02 -0.43 0.66; H 173: 0.00 0.00 0.00; In 8: 0.98 1.47 -0.24; O 78: 0.42 -1.53 2.19; Zn 60: -0.12 0.31 2.54; In 37: -2.04 -1.47 0.66; Ga 58: 1.96 -1.56 1.27; O 148: -2.05 0.41 1.75; O 89: -1.02 -2.44 -0.85; O 97: 2.73 -0.07 0.46; O 92: -1.00 2.56 -0.31; O 160: 1.04 1.70 2.28; Ga 50: -2.42 1.72 0.44; O 144: 1.35 1.49 -2.34; O 153: -2.99 0.46 -0.82; O 147: 2.12 -2.71 -0.18; O 111: -1.04 -0.39 -3.18; O 127: 1.58 -1.27 -2.70; Ga 55: 0.71 0.17 -3.45; O 103: -1.94 -2.94 2.20; Zn 69: 0.51 -3.67 -0.66; Ga 49: -1.50 -2.06 -2.57; O 128: -1.11 -0.32 4.15; Zn 64: -2.38 0.82 -2.68; In 28: 3.24 -1.07 -1.49; O 131: 1.73 3.34 0.09; In 13: -0.69 -2.41 3.86; In 36: 3.71 -1.81 4.19; In 0: -5.92 -1.15 2.88; O 159: 5.14 -0.88 2.96", "about_this_form": ["In r²SCAN this form's highest filled level lies over the conduction edge or within 0.3 eV of it, so in a larger cell the band may take its electrons.", "The perfect film here is a lower form of the cell, to which the search for this defect led."], "electrons": "one more than O²⁻, OH⁻, H⁻ and H₂ need", "spin's_spread": {"r²SCAN": 0.071, "LAK": 0.063, "HSE06": 0.055}, "atom_with_the_most_spin_in_its_sphere": {"r²SCAN": "Ga 58", "LAK": "Ga 58", "HSE06": "Ga 58"}, "nuclei,_which_are_any_H_and_the_atoms_with_the_most_spin_or_contact_density": [{"nucleus": "¹H of atom 173", "neighbours_(and_how_many_O_each_metal_has)": "In at 1.78 Å (5 O); nearest O at 2.70 and 2.72 Å", "spin_in_s,_p_and_d": {"r²SCAN": "0.007 0.000 0.000", "LAK": "0.006 0.000 0.000", "HSE06": "0.005 0.000 0.000"}, "isotropic_coupling_MHz": {"r²SCAN": 27.2, "LAK": 21.7, "HSE06": 20.1}, "principal_values_MHz": {"r²SCAN": [26.4, 26.6, 28.6], "LAK": [20.8, 21.1, 23.3], "HSE06": [19.1, 19.4, 21.6]}}, {"nucleus": "⁶⁹Ga of atom 58", "neighbours": "O at 1.80, 1.86 and 1.87 Å; nearest metal Zn at 3.00 Å", "from_the_defect_Å": 2.33, "in_the_perfect_film": "O at 1.82, 1.85, 1.88 and 1.90 Å; nearest metal Zn at 3.02 Å", "moved_from_there_Å": 0.48, "spin_in_s,_p_and_d": {"r²SCAN": "0.050 0.062 0.011", "LAK": "0.053 0.065 0.011", "HSE06": "0.053 0.067 0.013"}, "isotropic_coupling_MHz": {"r²SCAN": 964, "LAK": 1034, "HSE06": 1002}, "principal_values_MHz": {"r²SCAN": [917, 922, 1052], "LAK": [982, 985, 1135], "HSE06": [952, 956, 1096]}}, {"nucleus": "¹¹⁵In of atom 36", "neighbours": "O at 2.10, 2.16, 2.18, 2.21 and 2.48 Å; nearest metal Zn at 3.11 Å", "from_the_defect_Å": 5.29, "in_the_perfect_film": "O at 2.09, 2.15, 2.16, 2.25 and 2.28 Å; nearest metal Zn at 3.05 Å", "moved_from_there_Å": 0.38, "spin_in_s,_p_and_d": {"r²SCAN": "0.034 0.023 0.007", "LAK": "0.034 0.025 0.008", "HSE06": "0.040 0.025 0.008"}, "isotropic_coupling_MHz": {"r²SCAN": 1016, "LAK": 937, "HSE06": 1130}, "principal_values_MHz": {"r²SCAN": [984, 987, 1076], "LAK": [901, 904, 1006], "HSE06": [1094, 1097, 1200]}}, {"nucleus": "¹⁷O of atom 78", "neighbours_(and_how_many_O_each_metal_has)": "Ga at 1.80 Å (3 O), Zn at 1.95 Å (4 O), In at 2.19 Å (6 O)", "from_the_defect_Å": 1.92, "in_the_perfect_film": "Ga at 1.82 Å (4 O), In at 2.25 Å (6 O), In at 2.25 Å (5 O)", "moved_from_there_Å": 1.35, "spin_in_s,_p_and_d": {"r²SCAN": "0.005 0.057 0.000", "LAK": "0.006 0.064 0.000", "HSE06": "0.006 0.056 0.000"}, "isotropic_coupling_MHz": {"r²SCAN": -47.9, "LAK": -52.5, "HSE06": -49.3}, "principal_values_MHz": {"r²SCAN": [-36.4, -36.7, -70.6], "LAK": [-40.5, -40.9, -76.1], "HSE06": [-37.6, -38.1, -72.2]}}, {"nucleus": "¹⁷O of atom 159", "neighbours_(and_how_many_O_each_metal_has)": "In at 2.10 Å (5 O), In at 2.12 Å (5 O), In at 2.20 Å (5 O)", "from_the_defect_Å": 5.63, "in_the_perfect_film": "In at 2.09 Å (5 O), In at 2.09 Å (5 O), In at 2.30 Å (5 O)", "moved_from_there_Å": 0.26, "spin_in_s,_p_and_d": {"r²SCAN": "0.007 0.042 0.000", "LAK": "0.007 0.050 0.000", "HSE06": "0.008 0.042 0.000"}, "isotropic_coupling_MHz": {"r²SCAN": -60.7, "LAK": -62.8, "HSE06": -67.6}, "principal_values_MHz": {"r²SCAN": [-52.4, -52.6, -77.2], "LAK": [-53.8, -54.1, -80.4], "HSE06": [-58.6, -59.0, -85.2]}}, {"nucleus": "¹¹⁵In of atom 0", "neighbours": "O at 2.11, 2.15, 2.16, 2.17 and 2.20 Å; nearest metal Ga at 3.22 Å", "from_the_defect_Å": 6.38, "in_the_perfect_film": "O at 2.10, 2.11, 2.15, 2.20 and 2.30 Å; nearest metal Ga at 3.22 Å", "moved_from_there_Å": 0.14, "spin_in_s,_p_and_d": {"r²SCAN": "0.005 0.002 0.001", "LAK": "0.004 0.002 0.001", "HSE06": "0.005 0.002 0.001"}, "isotropic_coupling_MHz": {"r²SCAN": 138, "LAK": 110, "HSE06": 125}, "principal_values_MHz": {"r²SCAN": [136, 136, 143], "LAK": [108, 108, 115], "HSE06": [122, 122, 130]}}, {"nucleus": "¹¹⁵In of atom 28", "neighbours": "O at 2.07, 2.12, 2.21, 2.21, 2.25 and 2.37 Å; nearest metal Ga at 3.08 Å", "from_the_defect_Å": 3.73, "in_the_perfect_film": "O at 2.06, 2.12, 2.19, 2.20, 2.23 and 2.39 Å; nearest metal Ga at 3.08 Å", "moved_from_there_Å": 0.03, "spin_in_s,_p_and_d": {"r²SCAN": "0.003 0.000 0.000", "LAK": "0.002 0.000 0.000", "HSE06": "0.003 0.000 0.000"}, "isotropic_coupling_MHz": {"r²SCAN": 81.9, "LAK": 63.8, "HSE06": 77.7}, "principal_values_MHz": {"r²SCAN": [81.3, 81.8, 82.5], "LAK": [63.2, 63.8, 64.5], "HSE06": [77.0, 77.6, 78.6]}}], "ESR_pattern's_standard_deviation_mT": {"whole": {"r²SCAN": 114.6, "LAK": 106.7, "HSE06": 124.8}, "without_the_nucleus_that_adds_most": {"r²SCAN": 47.5, "LAK": 45.9, "HSE06": 45.9}}, "run_times": ["r²SCAN single point with spin, and hyperfine couplings, in VASP (174 atoms): 1,857 s on 16 vCPUs (Intel Xeon).", "LAK single point with spin, and hyperfine couplings, in VASP (174 atoms): 4,001 s on 16 vCPUs (AMD EPYC).", "HSE06 single point with spin, and hyperfine couplings, in VASP (174 atoms): 3,690 s on 32 vCPUs (AMD EPYC)."]}